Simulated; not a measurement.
{"formula": "CaCuMg6O8", "space_group": "P4/mmm", "property": "magnetic ordering temperature, exchange couplings and magnons", "method": {"name": "r²SCAN linear response, with a classical Monte Carlo", "program": "The DFT code and UppASD 6.0.2"}, "notes": ["These values belong to the calculated collinear order, which may well not be the real one, and another order would have others.", "The spins are turned slightly, with all the electrons free to relax, and the energy is mapped on E = −Σ J e·e over pairs of unit vectors, so a positive J favours parallel spins.", "The response leaves out the U with which the crystal was relaxed.", "The Curie–Weiss temperature is much rougher than an ordering temperature, and can have the wrong sign where couplings compete.", "A coupling's neighbours are the number of such pairs that an atom of its first site has, on average.", "An element's sites are numbered as they come in the structure.", "The remaining notes are on the crystal's structure and ground state.", "r²SCAN+U can choose the wrong magnetic order, or give one to a crystal that really has none."], "caution": "Some of these results are doubtful; see the notes after them.", "values": {"curie_temperature_K": 102, "mean_field_temperature_K": 398, "curie_weiss_temperature_K": 398, "model_keeps_the_order": true, "magnon_bandwidth_meV": 498, "spin_wave_stiffness_meV_Å2": 87, "exchange_stiffness_pJ_per_m": 0.22, "mean_spins_with_what_they_induce_μB": {"Cu": 1.0}, "chief_couplings": [{"pair": "Cu–Cu", "distance_Å": 4.34, "neighbours": 4, "J_meV": 31.8}, {"pair": "Cu–Cu", "distance_Å": 6.14, "neighbours": 4, "J_meV": -3.0}, {"pair": "Cu–Cu", "distance_Å": 8.46, "neighbours": 2, "J_meV": 0.01}, {"pair": "Cu–Cu", "distance_Å": 8.68, "neighbours": 4, "J_meV": -2.4}]}, "structure": {"cell": {"a": 4.339, "c": 8.46}, "sites": [["Ca", "1a", 0, 0, 0], ["Cu", "1c", 0.5, 0.5, 0], ["Mg", "1b", 0, 0, 0.5], ["Mg", "1d", 0.5, 0.5, 0.5], ["Mg", "4i", 0, 0.5, 0.2525], ["O", "2e", 0, 0.5, 0.5], ["O", "2f", 0, 0.5, 0], ["O", "2g", 0, 0, 0.2648], ["O", "2h", 0.5, 0.5, 0.2474]], "relaxed_in": "r²SCAN+U (U = 3 eV on Cu)", "starting_structure": "a calculated one from the Materials Project"}, "ground_state": {"method": "r²SCAN+U", "program": "dft", "energy_above_hull_meV_per_atom": 102, "magnetic_order": "ferromagnetic", "kind_of_order_is_decided_in_this_method": false}, "notes_on_the_results": {"notes": ["An oxide or a halide without a gap is often a false metal, whose couplings can be far from the real crystal's.", "In this calculation it is a metal. The moment on O2 (0.11 μB) counts as induced, and not as a spin. Induced moments are by Hirshfeld's partitioning.", "All of one atom's couplings add up to: Cu +103 meV. The model fades them out between 12 and 24 Å, and each sum is of the faded ones, though the chief couplings are given whole.", "In the model this order is stable against every small turn, so no spiral, canting or other order lies lower.", "In one direction its order has next to no stiffness, since its layers or chains are hardly coupled or since couplings cancel, and a lone layer or chain of such spins never quite orders. So the Monte Carlo's figure is only an estimate: the temperature at which the order spreads across the finite sample that was simulated, or across one of its layers. Whether and where the real crystal orders would depend on its anisotropy and on quantum fluctuations, which are left out.", "The magnons are from linear spin-wave theory without anisotropy. Their stiffness is the geometric mean of three principal values that run from 4.3 to 390 meV Å². The higher magnons would be broadened by the electrons' spin flips. The model holds these small moments at a fixed size, so its magnons may be far off.", "The response is on a k-mesh of 512 points, with a smearing of 0.1 eV.", "Moments this small change their size as they turn, which the model leaves out, so the temperatures may be wrong by a factor of two or more.", "A metal's distant couplings converge slowly. In our test on 142 metals of up to 16 atoms, by the force theorem, a k-mesh 1.5 times as fine, with the couplings faded out by 36 Å, changed the mean-field temperature by a median 1%. It changed those stiffnesses and magnon speeds that we would give as values by a median 3%, and one in ten by over 14%, and it reversed the order's stability against small turns in 9 of the metals.", "The remaining notes are on the crystal's structure and ground state.", "Another structure of this formula, one from the Materials Project in space group P4/mmm too but with its atoms arranged differently, lies 10 meV per atom below the crystal.", "The magnetic order is undecided, since the lowest states are too close to rank with confidence.", "The Cu ions lie on a symmetry axis and, by a rough count from the net moment, may have their d level partly filled, and no run started from a Jahn–Teller distortion that alternates from ion to ion. So r²SCAN+U could have missed a gap that needs such a distortion, or an order of the orbitals or charges.", "The ground state's Fermi level lies about 0.7 eV below a gap of about 2.3 eV, with 1 hole between them for every 16 atoms.", "The crystal comes out as a metal with its U, which suits insulators: a U favours moments, and an order of charges or orbitals that would open a gap can be missed."]}, "run_times": {"this_property": ["r²SCAN single point (16 atoms, 100 k-points, spin-polarised, light settings): 19 s on 4 vCPUs (AMD EPYC).", "r²SCAN single point with exchange couplings (16 atoms, 512 k-points, spin-polarised): 6.1 min on 8 vCPUs (Intel Xeon).", "UppASD, classical Heisenberg Monte Carlo temperature scan with the model's ground state and spin waves (1 spin and 182 couplings per cell, supercells of some thousands of spins): 4.4 min on 2 vCPUs (AMD EPYC).", "UppASD, classical Heisenberg Monte Carlo temperature scan with the model's ground state and spin waves, repeated with runs 16 times as long (1 spin and 182 couplings per cell, supercells of some thousands of spins): 29 min on 4 vCPUs (AMD EPYC).", "Together these used 2.9 vCPU-hours."]}}